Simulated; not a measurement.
{"formula": "Ca8Ag2Al", "space_group": "C2/m", "property": "orbital make-up of the electronic states", "method": {"name": "r²SCAN, with Löwdin's projections of the states", "program": "our DFT code", "known_error": "In our tests on 61 crystals, our DFT code and VASP agreed within 0.05 eV on a centre and 1 point on a share nine times in ten, but another choice of orbitals often changes a share by 10 to 60% of itself, and typically moves a centre by 0.1 eV, or by 0.3 for an early metal's d and 0.7 for a metal's p."}, "notes": ["Our DFT code projects the states on free atoms' orbitals, made orthogonal by Löwdin's method, and our own script averages over energy, so counts and shares are approximate.", "A shell's centre is the mean energy of the middle 80% of its filled states, over all its element's atoms, and its marks are the means around their 10% and 90% points. Its count includes its share of the bonds, so a formally empty shell has one too.", "Energies are from the Fermi level, and states are counted down to −12 eV, or −17 for Al 3p. A shell may have gaps between its marks, so its centre is a mean and needn't be a level. Weight in a distant band can pull a mark far out, and the centre too.", "Densities of states are of both spins, and are converged to about 5%, except beside narrow peaks and in dips. Those at the Fermi level are averaged over about 0.1 eV, so beside a steep edge they take in its tail.", "The rest of the states lies in shells that aren't named, such as most elements' outer s, or in no orbital, as between the atoms. Most metals' empty p shells aren't projected on, so their neighbours' counts and shares take in part of that weight.", "The empty d shell of Ca is projected on for the shares, and not for the counts.", "The d shell of Ca is wide enough to take in part of the neighbours' states, so its weight at the Fermi level can be too high."], "structure": {"cell": {"a": 9.384, "b": 13.933, "c": 5.759, "beta": 105.05}, "sites": [["Ca", "4g", 0, 0.2355, 0], ["Ca", "4i", 0.3694, 0, 0.1829], ["Ca", "8j", 0.1943, 0.1272, 0.5861], ["Ag", "4h", 0, 0.317, 0.5], ["Al", "2a", 0, 0, 0]], "relaxed_in": "r²SCAN", "starting_structure": "a calculated one from the Alexandria database"}, "values": {"filled_shells": {"Ag 4d": {"electrons_per_atom": 9.9, "centre_eV": -5.18, "lower_mark_eV": -5.3, "upper_mark_eV": -5.1}, "Al 3p": {"electrons_per_atom": 3.7, "centre_eV": -1.12, "lower_mark_eV": -2.2, "upper_mark_eV": -0.3}}, "states_at_the_fermi_level_per_eV_per_atom": 0.6, "mean_states_per_eV_per_atom_in_ranges_from_the_fermi_level": {"−1.5 to 0 eV": 0.6, "−0.3 to 0 eV": 0.62, "0 to 0.3 eV": 0.64, "0 to 1.5 eV": 1.06}, "shares_at_the_fermi_level_percent": {"Ca 3d": 59, "Al 3p": 10, "Ag 4d": 1, "the rest": 30}, "states_at_the_fermi_level_per_eV_per_atom_of_its_element": {"Ca 3d": 0.49, "Ag 4d": 0.022, "Al 3p": 0.65}}, "ground_state": {"method": "r²SCAN", "program": "our DFT code", "energy_above_hull_meV_per_atom": 72, "magnetic_order": "none"}, "notes_on_the_results": {"notes": ["Within 1.5 eV of the Fermi level the density of states, per eV and atom and averaged over about 0.1 eV, is highest (1.39) at +1.30 eV. Within 1.5 eV of the Fermi level it is lowest (0.34) at the lower end of that range."]}, "run_times": {"this_property": ["Our DFT code, r²SCAN single point with density of states, 2 runs (11 atoms, 175 k-points, 972-point k-mesh for the density of states): 54 to 62 s each on 16 vCPUs (AMD EPYC).", "Of these, the runs added for the analysis of the shells (methods run: r²SCAN) used 17 vCPU-minutes.", "Of these, the runs added for the analysis of the Fermi level (methods run: r²SCAN) used 14 vCPU-minutes.", "A calculation may also rest on runs that weren't added for it."]}}